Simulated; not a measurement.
{"material": "amorphous Al₅₇Si₄₃ oxide", "family": "amorphous high-κ oxides", "design": {"base": "Al", "second": "Si", "second_percent": 43, "third": null, "third_percent": 0, "fourth": null, "fourth_percent": 0, "nitrogen": 0}, "nominal_atomic_percent": {"Al": 20.99, "O": 63.17, "Si": 15.84}, "method": "One cell of this glass, which learned potentials quenched from the melt and DFT then relaxed. One cell's values scatter about the glass's. Springs kept the hot anions from pairing. So fast a quench leaves more disorder than a real glass has, and the composition may really crystallise or unmix. VASP then calculated the cells in r²SCAN+rVV10 at one k-point, without spin. A cell counts as relaxed if no force is over 0.15 eV/Å. A learned potential proposes how the ions follow a strain or a field, and directions in which it slides are pinned. That can leave one cell's modulus a fifth too high. The moduli are Voigt's averages, an upper bound. Neighbours are counted within 1.32 times the cation's usual distance to its three nearest anions, and their means are over the cations. The mean bond length averages each kind of bond's median. The formation energy is from the elements' crystals and molecules, whose runs had their own cutoff and k-meshes, with no correction. The electrons' responses are plain r²SCAN's. The spectrum is of independent electrons on a finer mesh, with the empty bands raised by HSE06's shift. Tauc's line is fitted where α is 30,000 to 200,000 per cm, and no gap is given where it ends well below the cells' lowest transitions. The index is at 633 nm, from ε∞ in a finite field, with that spectrum's dispersion.", "check_against_measurements": {"summary": "Against measurements on dense films and bulk glasses of oxides and oxynitrides, this method's mean error, and its root-mean-square error in a change, were: density 1% low and 5% (45 cases); Young's modulus 18% low and 21% (29 cases); index 1% high and 3% (34 cases); dielectric constant κ 3% low and 37% (76 cases); Tauc gap 13% low and 23% (31 cases, and 1 with no value). Over amorphous materials of all sorts, they were 1% high and 2% for 50 bond lengths, and 1% high and 13% for 53 coordination numbers. No formation energy or thermal conductivity was compared.", "properties": {"density": {"bar": "met", "least_change_taken_as_resolved": "12%"}, "Young's modulus": {"bar": "missed, with an error in a change of 21% (23% among films), against a bar of 11% and 64% for predicting no change", "least_change_taken_as_resolved": "26%"}, "refractive index": {"bar": "missed, with an error in a change of 4.1% among films, against a bar of 3.5% and 19% for predicting no change", "least_change_taken_as_resolved": "7%"}, "dielectric constant κ": {"bar": "missed, with an error in a change of 37% (45% among films), against a bar of 15% and 90% for predicting no change", "least_change_taken_as_resolved": "57%"}, "Tauc gap": {"bar": "missed, with an error in a change of 23%, against a bar of 9% and 39% for predicting no change", "least_change_taken_as_resolved": "26%"}, "mean bond length": {"bar": "missed, with an error in a change of 2.7% among films, against a bar of 2% and 22% for predicting no change", "least_change_taken_as_resolved": "4%"}, "mean coordination number": {"bar": "missed, with an error in a change of 13% (15% among films), against a bar of 10% and 69% for predicting no change", "least_change_taken_as_resolved": "17%"}}}, "atoms_in_the_cell": {"Al": 22, "O": 65, "Si": 16}, "density_g_per_cm3": 2.752, "youngs_modulus_gpa": 113.718, "mean_coordination": 4.316, "mean_bond_length_angstrom": 1.748, "formation_energy_ev_per_atom": -3.052, "static_dielectric_constant": 5.879, "refractive_index": 1.589, "tauc_gap_ev": 6.069, "bulk_modulus_gpa": 78.317, "shear_modulus_gpa": 45.198, "electronic_dielectric_constant": 2.494, "hse06_gap_between_levels_at_gamma_ev": 5.478, "failures": [], "structure_from_the_learned_potential": {"cubic_cell_side_angstrom": 10.817, "positions_angstrom": {"Al": [[3.235, 5.436, 5.713], [5.498, 7.249, 4.326], [4.478, 3.9, 0.825], [7.061, 9.319, 0.09], [5.618, 0.873, 10.399], [9.526, 5.549, 2.586], [10.736, 9.888, 9.055], [4.649, 8.061, 1.287], [3.016, 1.612, 0.937], [9.19, 2.675, 6.475], [9.18, 5.177, 7.768], [9.434, 2.642, 1.777], [0.584, 0.681, 1.783], [6.832, 6.018, 1.835], [1.102, 3.652, 0.606], [0.066, 7.514, 4.131], [2.842, 4.849, 9.045], [3.286, 7.403, 8.032], [7.009, 9.151, 2.876], [0.543, 6.332, 9.108], [5.687, 5.961, 9.831], [4.801, 10.194, 8.357]], "O": [[9.443, 2.125, 0.097], [7.05, 8.382, 6.919], [7.695, 5.967, 7.616], [9.283, 10.772, 9.42], [1.65, 0.665, 5.13], [4.261, 4.942, 10.211], [3.703, 7.112, 5.101], [5.332, 6.952, 8.357], [9.922, 7.452, 2.668], [3.144, 3.185, 8.481], [3.158, 8.452, 0.551], [7.353, 0.303, 0.385], [8.427, 2.026, 5.094], [9.61, 5.874, 9.445], [0.002, 9.853, 1.737], [10.413, 5.805, 4.297], [7.65, 7.816, 9.999], [6.958, 4.704, 9.924], [10.148, 7.812, 0.124], [10.805, 8.158, 8.441], [3.373, 5.645, 7.437], [4.814, 2.171, 0.567], [10.449, 4.225, 1.687], [1.613, 4.836, 5.471], [1.188, 4.635, 9.928], [8.52, 3.458, 8.05], [3.594, 0.161, 10.808], [3.906, 1.589, 3.967], [0.507, 10.178, 7.231], [7.866, 10.568, 3.465], [1.616, 7.789, 3.528], [4.464, 2.189, 6.303], [3.469, 9.139, 8.857], [1.276, 10.004, 10.089], [10.637, 1.797, 6.812], [4.976, 9.919, 6.697], [4.038, 4.277, 4.725], [2.813, 3.522, 1.287], [5.784, 3.476, 8.015], [5.978, 6.319, 5.716], [8.27, 8.945, 1.473], [6.783, 7.268, 3.054], [2.284, 0.607, 2.419], [2.242, 6.703, 9.274], [1.238, 1.831, 0.515], [7.442, 10.743, 6.017], [10.381, 1.627, 2.755], [0.047, 5.818, 7.325], [9.945, 10.72, 5.066], [6.034, 8.986, 4.529], [4.235, 7.593, 2.917], [10.57, 8.126, 5.69], [5.847, 9.316, 1.485], [7.737, 2.612, 2.089], [9.607, 4.309, 6.082], [3.29, 9.722, 4.175], [4.77, 1.132, 8.682], [7.175, 1.938, 9.551], [7.907, 4.921, 3.167], [5.914, 9.984, 9.672], [6.101, 2.942, 4.169], [8.448, 6.048, 1.04], [2.143, 8.057, 6.836], [5.68, 6.759, 0.612], [5.789, 4.478, 1.973]], "Si": [[9.855, 8.641, 1.517], [2.78, 0.434, 3.981], [4.451, 2.529, 7.873], [6.904, 3.613, 2.962], [7.108, 3.459, 8.914], [4.61, 2.8, 4.812], [0.288, 0.513, 5.994], [8.848, 6.879, 10.489], [0.637, 8.498, 6.957], [8.414, 0.44, 4.786], [6.506, 6.875, 7.12], [8.458, 1.064, 10.278], [2.807, 9.615, 10.334], [0.118, 5.173, 5.748], [3.079, 8.131, 3.964], [6.377, 9.556, 6.027]]}}, "structure_relaxed_by_dft": {"cubic_cell_side_angstrom": 10.791, "positions_angstrom": {"Al": [[3.246, 5.426, 5.7], [5.5, 7.235, 4.316], [4.462, 3.9, 0.831], [7.039, 9.292, 0.078], [5.582, 0.86, 10.388], [9.511, 5.529, 2.587], [10.697, 9.861, 9.029], [4.629, 8.035, 1.283], [3.005, 1.617, 0.938], [9.16, 2.667, 6.461], [9.17, 5.153, 7.755], [9.406, 2.64, 1.756], [0.578, 0.679, 1.773], [6.817, 5.998, 1.836], [1.097, 3.648, 0.599], [0.05, 7.498, 4.123], [2.83, 4.847, 9.026], [3.283, 7.39, 8.005], [6.993, 9.134, 2.861], [0.543, 6.319, 9.099], [5.675, 5.953, 9.804], [4.782, 10.172, 8.334]], "O": [[9.407, 2.132, 0.074], [7.074, 8.378, 6.892], [7.69, 5.952, 7.605], [9.235, 10.721, 9.407], [1.656, 0.663, 5.125], [4.255, 4.929, 10.182], [3.709, 7.098, 5.1], [5.331, 6.957, 8.338], [9.894, 7.426, 2.657], [3.11, 3.176, 8.471], [3.135, 8.427, 0.557], [7.316, 0.302, 0.393], [8.437, 2.042, 5.044], [9.588, 5.842, 9.423], [0.012, 9.823, 1.744], [10.389, 5.785, 4.289], [7.627, 7.789, 9.967], [6.946, 4.697, 9.907], [10.131, 7.776, 0.12], [10.776, 8.131, 8.433], [3.383, 5.629, 7.422], [4.8, 2.172, 0.578], [10.429, 4.211, 1.68], [1.628, 4.824, 5.457], [1.18, 4.633, 9.904], [8.486, 3.441, 8.022], [3.589, 0.161, 10.789], [3.912, 1.584, 3.945], [0.497, 10.149, 7.222], [7.858, 10.543, 3.438], [1.605, 7.778, 3.536], [4.435, 2.184, 6.288], [3.455, 9.115, 8.837], [1.259, 9.983, 10.066], [10.61, 1.797, 6.81], [4.972, 9.885, 6.68], [4.045, 4.275, 4.697], [2.798, 3.519, 1.284], [5.75, 3.479, 8.0], [5.98, 6.311, 5.705], [8.252, 8.924, 1.452], [6.779, 7.255, 3.043], [2.273, 0.611, 2.412], [2.245, 6.693, 9.253], [1.229, 1.826, 0.507], [7.431, 10.753, 5.992], [10.339, 1.618, 2.74], [0.06, 5.814, 7.313], [9.932, 10.687, 5.052], [6.033, 8.973, 4.511], [4.227, 7.566, 2.912], [10.512, 8.098, 5.684], [5.824, 9.291, 1.478], [7.711, 2.603, 2.067], [9.602, 4.294, 6.081], [3.299, 9.701, 4.165], [4.748, 1.131, 8.665], [7.14, 1.928, 9.52], [7.896, 4.902, 3.171], [5.895, 9.952, 9.643], [6.103, 2.921, 4.176], [8.428, 6.022, 1.041], [2.131, 8.037, 6.808], [5.661, 6.737, 0.615], [5.771, 4.467, 1.982]], "Si": [[9.835, 8.614, 1.507], [2.781, 0.433, 3.97], [4.421, 2.526, 7.859], [6.892, 3.598, 2.963], [7.081, 3.452, 8.893], [4.604, 2.792, 4.799], [0.293, 0.513, 5.991], [8.823, 6.846, 10.46], [0.62, 8.467, 6.942], [8.411, 0.453, 4.751], [6.513, 6.873, 7.107], [8.416, 1.06, 10.252], [2.79, 9.591, 10.31], [0.133, 5.163, 5.741], [3.075, 8.11, 3.963], [6.381, 9.549, 6.007]]}}, "run_times": ["melt and quench on the learned potential PET-MAD-S 1.6, 3 runs (103 atoms): 3,483 to 9,399 s each on 4 vCPUs (AMD EPYC, Intel Xeon).", "r²SCAN+rVV10 relaxation in VASP, 6 runs (98 to 103 atoms): 184 to 324 s each on 16 vCPUs (AMD EPYC, Intel Xeon).", "r²SCAN response to a field in VASP, 4 runs (98 to 103 atoms): 672 to 930 s each on 16 vCPUs (AMD EPYC, Intel Xeon).", "r²SCAN+rVV10 force constants in VASP, 4 runs (98 to 103 atoms): 331 to 499 s each on 16 vCPUs (AMD EPYC, Intel Xeon).", "r²SCAN+rVV10 elastic constants in VASP, 6 runs (98 to 103 atoms): 525 to 809 s each on 16 vCPUs (AMD EPYC, Intel Xeon).", "HSE06 levels in VASP, 4 runs (98 to 103 atoms): 75 to 126 s each on 16 vCPUs (AMD EPYC, Intel Xeon).", "r²SCAN optical spectrum in VASP, 4 runs (98 to 103 atoms): 328 to 542 s each on 16 vCPUs (AMD EPYC, Intel Xeon).", "melt and quench on the learned potential PET-MAD-S 1.6 (with VASP's single points, to correct its pressure), 3 runs (98 to 103 atoms): 2,714 to 5,509 s each on 4 vCPUs (AMD EPYC, Intel Xeon)."]}